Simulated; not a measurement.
{"material": "amorphous Si₆₉Al₃₁ oxynitride with 24% N", "family": "silicate, aluminate and oxynitride glasses", "design": {"Al": 31, "Mg": 0, "Sr": 0, "La": 0, "Y": 0, "Sc": 0, "Ta": 0, "Ti": 0, "nitrogen": 24}, "nominal_atomic_percent": {"Si": 26.06, "Al": 11.71, "O": 47.29, "N": 14.93}, "method": "A learned potential (a NEP fitted to r²SCAN) cooled 16 melts of about 398 atoms from 3962 K at 7 K/ps in LAMMPS. Anions were kept from pairing in the melts, and any percentage of N in the name is of the anions. The densities and neighbours are the potential's, at 300 K, over the 16 that stayed amorphous. The mean coordination counts the anions around a cation, which lie within 2.4 Å of Al and 2.1 Å of Si, or 0.1 Å more for nitrogen. The neighbours are counted in the same way. The rest are means over small cells, which the potential quenched faster. r²SCAN in the DFT code relaxed the atoms without spin, in a cell whose volume the potential had set, and HSE06 was run on the result. A gap lies between a cell's highest filled and lowest empty levels at Γ, so tail and defect states count. The formation energy is from the elements' crystals and O₂ and N₂ molecules, with no correction. The quench is many orders of magnitude faster than any real melt's, and the glass has no hydrogen or pores, so a deposited film may be denser or lighter. This composition may crystallise, unmix or lose nitrogen when it is really melted.", "check_against_measurements": {"summary": "This method's density was compared with 56 measurements on bulk silicate, aluminate and oxynitride glasses, of which 23 were new after the potential's last refit. It was 4% low on average and 11% low at worst, in the only glass with Ta, and a change between two glasses was off by 3.7% (root mean square). Only one glass had Ti, and every one with nitrogen also had Mg, Sr, Sc, Y or La. The number density is the same quantity over the known mean mass, so it has the same errors. No deposited film was compared, and nor was any gap, formation energy or coordination number.", "properties": {"density": {"bar": "met", "least_change_taken_as_resolved": "8%"}, "number density": {"bar": "met", "least_change_taken_as_resolved": "8%"}}}, "density_g_per_cm3": {"mean": 2.614, "standard_error": 0.012}, "atoms_per_nm3": {"mean": 78.178, "standard_error": 0.371}, "mean_coordination": {"mean": 4.053, "standard_error": 0.005}, "formation_energy_ev_per_atom": {"mean": -2.44, "standard_error": 0.011}, "r2scan_gap_ev": {"mean": 3.853, "standard_error": 0.123}, "hse06_gap_ev": {"mean": 4.818, "standard_error": 0.127}, "each_glass_density_g_per_cm3": [2.619, 2.561, 2.624, 2.709, 2.564, 2.621, 2.596, 2.669, 2.636, 2.577, 2.591, 2.667, 2.625, 2.62, 2.647, 2.501], "neighbours": {"Al": {"O": {"number": 3.129, "distance_angstrom": 1.819}, "N": {"number": 1.04, "distance_angstrom": 1.887}}, "Si": {"O": {"number": 2.702, "distance_angstrom": 1.642}, "N": {"number": 1.298, "distance_angstrom": 1.725}}}, "small_cells": {"asked": 6, "relaxed": 6, "with_hse06": 6, "whose_relaxation_ended_early": 0, "with_crystalline_order": 0}, "run_times": ["a learned potential's quench at 7 K/ps in LAMMPS, 4 melts to a run, 4 runs (397 to 400 atoms): 3,925 to 4,064 s each on 4 vCPUs (AMD EPYC).", "a learned potential's quench of 6 small cells in LAMMPS (82 atoms): 243 s on 4 vCPUs (AMD EPYC).", "r²SCAN relaxation, 6 runs (82 atoms): 20 to 57 s each on 16 vCPUs (Intel Xeon).", "r²SCAN single point, 6 runs (82 atoms): 6 to 11 s each on 16 vCPUs (AMD EPYC, Intel Xeon).", "HSE06 single point, 6 runs (82 atoms): 13 to 51 s each on 16 vCPUs (AMD EPYC, Intel Xeon)."]}